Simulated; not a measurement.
{"formula": "Y4Mg3Fe", "space_group": "P4/mmm", "property": "electric field gradients and quadrupole couplings", "method": {"name": "r²SCAN", "program": "dft", "known_error": "In our tests on 74 crystals, none a known magnet or with a U, 83 quadrupole couplings lay typically 10% from the measured ones, but small ones can be far off, and in four salts with nearly degenerate d orbitals Fe's Mössbauer splittings were mostly 1.6 to 3 times too large."}, "notes": ["The gradients are for atoms at rest. Vzz is the tensor's principal value of largest size. A coupling is the size of eQVzz/h, for the isotope's tabulated quadrupole moment Q (Stone, IAEA, INDC(NDS)-0833, 2021). A site's number counts its element's sites in the structure's order.", "The gradients are those of the magnetic state, whose order, uneven filling of the orbitals or slight distortion can give a site a gradient or an asymmetry that the structure's symmetry forbids. Where it makes a site's atoms differ, the largest is given. An NQR line leaves out the hyperfine field of that order, which would split it.", "The remaining notes are on the crystal's structure and ground state.", "r²SCAN puts the magnetic metals Cr, Fe and Co too low in energy beside many of their compounds, so one that has been made can seem unstable, most of all where that element is among its competing phases.", "r²SCAN can give a metal moments that are too large, or that the real one lacks, and can choose the wrong order."], "caution": "Some of these results are doubtful; see the notes after them.", "values": {"sites": {"Y1": {"Vzz_1e21_V_per_m2": -0.96, "asymmetry": 0.0}, "Y2": {"Vzz_1e21_V_per_m2": 0.67, "asymmetry": 0.0}, "Mg1": {"Vzz_1e21_V_per_m2": -0.04, "asymmetry": 0.0, "Vzz_axis": "along c", "isotope": "25Mg", "quadrupole_coupling_size_MHz": 0.198, "highest_NQR_line_MHz": 0.059}, "Mg2": {"Vzz_1e21_V_per_m2": -0.05, "asymmetry": 0.0, "Vzz_axis": "along c", "isotope": "25Mg", "quadrupole_coupling_size_MHz": 0.248, "highest_NQR_line_MHz": 0.074}, "Fe": {"Vzz_1e21_V_per_m2": 7.76, "asymmetry": 0.0}}}, "structure": {"cell": {"a": 3.645, "c": 15.714}, "sites": [["Y", "2g", 0, 0, 0.13], ["Y", "2g", 0, 0, 0.3955], ["Mg", "1c", 0.5, 0.5, 0], ["Mg", "2h", 0.5, 0.5, 0.2601], ["Fe", "1d", 0.5, 0.5, 0.5]], "relaxed_in": "r²SCAN", "starting_structure": "a guess, made by putting other elements into a known structure and scaling its cell"}, "ground_state": {"method": "r²SCAN", "program": "dft", "energy_above_hull_meV_per_atom": 70, "magnetic_order": "ferromagnetic"}, "notes_on_the_results": {"notes": ["At Y1, Y2 and Fe, a coarser mesh of k-points may change the gradient by up to a quarter, or by 0.04 × 10²¹ V/m² where it is small.", "The remaining notes are on the crystal's structure and ground state.", "The crystal's relaxation moved far from the starting structure."]}, "run_times": {"this_property": ["r²SCAN single point with electric field gradients, 2 runs (8 atoms, spin-polarised): 35 s (900 k-points) and 63 s (1,936 k-points) on 16 vCPUs (AMD EPYC)."]}}